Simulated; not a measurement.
{"series": "Ions by the loss of OMe from SiClₙ(OMe), in the gas", "what_changes": "the number of Cl ligands, n", "about": "These values are gathered from the members' own records, and the series may have further members that aren't given here. A pair of members is compared in the methods that have both. The methods disagree on it if two put it in opposite orders, each by more than any stated margin, and it's otherwise too close to tell if one is within that margin. Signs are counted likewise. A percentage is null where the mean size is within the margin. Agreement between methods doesn't show that they're right.", "quantities": [{"quantity": "the threshold at 0 K of dissociative attachment, with the electron on what is lost, in eV", "methods_and_checks": ["A threshold is the least energy that an electron has to bring for the parts at rest, with no barrier or resonance calculated, and a negative one means that the step gives out energy. Single points in PySCF, in a triple-zeta basis with diffuse functions (quadruple zeta for CCSD(T)), on ωB97X-D3(BJ) structures, with a shared spin–orbit shift and, unless the value is vertical, zero-point energy. A member may never have been made. Each ion has the lowest form that any start reached. Other isomers weren't searched for, and may lie lower. Thresholds of attachment aren't checked against measurements."], "members": [{"member": "e⁻ + Si(OMe) → Si + OCH3⁻", "ωB97M-V": 3.08, "PBE0-D3(BJ)": 3.0, "r²SCAN-D4": 2.98, "B2GP-PLYP-D3(BJ)": 3.04, "CCSD(T)": 3.0}, {"member": "e⁻ + SiCl(OMe) → SiCl + OCH3⁻", "ωB97M-V": 3.36, "PBE0-D3(BJ)": 3.18, "r²SCAN-D4": 3.16, "B2GP-PLYP-D3(BJ)": 3.3, "CCSD(T)": 3.3}, {"member": "e⁻ + SiCl2(OMe) → SiCl2 + OCH3⁻", "ωB97M-V": 1.38, "PBE0-D3(BJ)": 1.62, "r²SCAN-D4": 1.73, "B2GP-PLYP-D3(BJ)": 1.6, "CCSD(T)": 1.52}, {"member": "e⁻ + SiCl3(OMe) → SiCl3 + OCH3⁻", "ωB97M-V": 3.57, "PBE0-D3(BJ)": 3.33, "r²SCAN-D4": 3.27, "B2GP-PLYP-D3(BJ)": 3.51, "CCSD(T)": 3.59}], "agreement": {"margin": 0.05, "all methods": {"on_each_member's_sign": {"agree": 4, "disagree": 0}, "on_each_pair's_order": {"agree": 6, "disagree": 0}}, "PBE0-D3(BJ) against ωB97M-V": {"on_each_member's_sign": {"agree": 4, "disagree": 0}, "on_each_pair's_order": {"agree": 6, "disagree": 0}, "mean_difference": -0.065, "mean_absolute_difference_as_percent_of_the_mean_size": 6.5, "mean_absolute_difference_in_changes_between_members_as_percent_of_their_mean_size": 22.5}, "r²SCAN-D4 against ωB97M-V": {"on_each_member's_sign": {"agree": 4, "disagree": 0}, "on_each_pair's_order": {"agree": 6, "disagree": 0}, "mean_difference": -0.0625, "mean_absolute_difference_as_percent_of_the_mean_size": 8.3, "mean_absolute_difference_in_changes_between_members_as_percent_of_their_mean_size": 29.9}, "B2GP-PLYP-D3(BJ) against ωB97M-V": {"on_each_member's_sign": {"agree": 4, "disagree": 0}, "on_each_pair's_order": {"agree": 6, "disagree": 0}, "mean_difference": 0.015, "mean_absolute_difference_as_percent_of_the_mean_size": 3.3, "mean_absolute_difference_in_changes_between_members_as_percent_of_their_mean_size": 12.6}, "CCSD(T) against ωB97M-V": {"on_each_member's_sign": {"agree": 4, "disagree": 0}, "on_each_pair's_order": {"agree": 6, "disagree": 0}, "mean_difference": 0.005, "mean_absolute_difference_as_percent_of_the_mean_size": 2.6, "mean_absolute_difference_in_changes_between_members_as_percent_of_their_mean_size": 10.8}}}, {"quantity": "the threshold at 0 K of dissociative ionisation, in eV", "methods_and_checks": ["A threshold is the least energy that an electron has to bring for the parts at rest, with no barrier or resonance calculated, and a negative one means that the step gives out energy. Single points in PySCF, in a triple-zeta basis with diffuse functions (quadruple zeta for CCSD(T)), on ωB97X-D3(BJ) structures, with a shared spin–orbit shift and, unless the value is vertical, zero-point energy. A member may never have been made. Each ion has the lowest form that any start reached. Other isomers weren't searched for, and may lie lower. The check that follows covers only the members that are marked as within it. On 16 measured thresholds of dissociative ionisation (of halomethanes, three hydrides and three carbonyls), ωB97M-V is off by a mean of 0.25 eV (2.1%), which passes the limit of 3% that was set beforehand, as do its trends."], "members": [{"member": "e⁻ + Si(OMe) → Si⁺ + OCH3 + 2 e⁻", "ωB97M-V": 12.44, "PBE0-D3(BJ)": 12.57, "r²SCAN-D4": 12.66, "B2GP-PLYP-D3(BJ)": 12.54, "CCSD(T)": 12.66}, {"member": "e⁻ + SiCl(OMe) → SiCl⁺ + OCH3 + 2 e⁻", "ωB97M-V": 11.95, "PBE0-D3(BJ)": 12.0, "r²SCAN-D4": 12.03, "B2GP-PLYP-D3(BJ)": 12.08, "CCSD(T)": 12.14}, {"member": "e⁻ + SiCl2(OMe) → SiCl2⁺ + OCH3 + 2 e⁻", "ωB97M-V": 12.47, "PBE0-D3(BJ)": 12.46, "r²SCAN-D4": 12.44, "B2GP-PLYP-D3(BJ)": 12.6, "CCSD(T)": 12.69}, {"member": "e⁻ + SiCl3(OMe) → SiCl3⁺ + OCH3 + 2 e⁻", "ωB97M-V": 12.78, "PBE0-D3(BJ)": 12.66, "r²SCAN-D4": 12.64, "B2GP-PLYP-D3(BJ)": 12.85, "CCSD(T)": 12.96}], "agreement": {"margin": 0.05, "all methods": {"on_each_member's_sign": {"agree": 4, "disagree": 0}, "on_each_pair's_order": {"agree": 4, "disagree": 1, "too_close_to_tell": 1}}, "PBE0-D3(BJ) against ωB97M-V": {"on_each_member's_sign": {"agree": 4, "disagree": 0}, "on_each_pair's_order": {"agree": 5, "disagree": 0, "too_close_to_tell": 1}, "mean_difference": 0.0125, "mean_absolute_difference_as_percent_of_the_mean_size": 0.6, "mean_absolute_difference_in_changes_between_members_as_percent_of_their_mean_size": 32.1}, "r²SCAN-D4 against ωB97M-V": {"on_each_member's_sign": {"agree": 4, "disagree": 0}, "on_each_pair's_order": {"agree": 4, "disagree": 0, "too_close_to_tell": 2}, "mean_difference": 0.0325, "mean_absolute_difference_as_percent_of_the_mean_size": 0.9, "mean_absolute_difference_in_changes_between_members_as_percent_of_their_mean_size": 47.2}, "B2GP-PLYP-D3(BJ) against ωB97M-V": {"on_each_member's_sign": {"agree": 4, "disagree": 0}, "on_each_pair's_order": {"agree": 5, "disagree": 0, "too_close_to_tell": 1}, "mean_difference": 0.107, "mean_absolute_difference_as_percent_of_the_mean_size": 0.9, "mean_absolute_difference_in_changes_between_members_as_percent_of_their_mean_size": 8.3}, "CCSD(T) against ωB97M-V": {"on_each_member's_sign": {"agree": 4, "disagree": 0}, "on_each_pair's_order": {"agree": 5, "disagree": 0, "too_close_to_tell": 1}, "mean_difference": 0.203, "mean_absolute_difference_as_percent_of_the_mean_size": 1.6, "mean_absolute_difference_in_changes_between_members_as_percent_of_their_mean_size": 6.0}}}, {"quantity": "the threshold at 0 K of dissociative attachment, with the electron on what remains, in eV", "methods_and_checks": ["A threshold is the least energy that an electron has to bring for the parts at rest, with no barrier or resonance calculated, and a negative one means that the step gives out energy. Single points in PySCF, in a triple-zeta basis with diffuse functions (quadruple zeta for CCSD(T)), on ωB97X-D3(BJ) structures, with a shared spin–orbit shift and, unless the value is vertical, zero-point energy. A member may never have been made. Each ion has the lowest form that any start reached. Other isomers weren't searched for, and may lie lower. Thresholds of attachment aren't checked against measurements."], "members": [{"member": "e⁻ + Si(OMe) → Si⁻ + OCH3", "ωB97M-V": 3.26, "PBE0-D3(BJ)": 2.93, "r²SCAN-D4": 2.84, "B2GP-PLYP-D3(BJ)": 3.29, "CCSD(T)": 3.14}, {"member": "e⁻ + SiCl(OMe) → SiCl⁻ + OCH3", "ωB97M-V": 3.71, "PBE0-D3(BJ)": 3.26, "r²SCAN-D4": 3.18, "B2GP-PLYP-D3(BJ)": 3.64, "CCSD(T)": 3.61}, {"member": "e⁻ + SiCl2(OMe) → SiCl2⁻ + OCH3", "ωB97M-V": 1.77, "PBE0-D3(BJ)": 1.7, "r²SCAN-D4": 1.77, "B2GP-PLYP-D3(BJ)": 1.93, "CCSD(T)": 1.9}, {"member": "e⁻ + SiCl3(OMe) → SiCl3⁻ + OCH3", "ωB97M-V": 2.0, "PBE0-D3(BJ)": 1.91, "r²SCAN-D4": 1.97, "B2GP-PLYP-D3(BJ)": 2.17, "CCSD(T)": 2.21}], "agreement": {"margin": 0.05, "all methods": {"on_each_member's_sign": {"agree": 4, "disagree": 0}, "on_each_pair's_order": {"agree": 6, "disagree": 0}}, "PBE0-D3(BJ) against ωB97M-V": {"on_each_member's_sign": {"agree": 4, "disagree": 0}, "on_each_pair's_order": {"agree": 6, "disagree": 0}, "mean_difference": -0.235, "mean_absolute_difference_as_percent_of_the_mean_size": 8.8, "mean_absolute_difference_in_changes_between_members_as_percent_of_their_mean_size": 19.5}, "r²SCAN-D4 against ωB97M-V": {"on_each_member's_sign": {"agree": 4, "disagree": 0}, "on_each_pair's_order": {"agree": 6, "disagree": 0}, "mean_difference": -0.245, "mean_absolute_difference_as_percent_of_the_mean_size": 9.1, "mean_absolute_difference_in_changes_between_members_as_percent_of_their_mean_size": 28.0}, "B2GP-PLYP-D3(BJ) against ωB97M-V": {"on_each_member's_sign": {"agree": 4, "disagree": 0}, "on_each_pair's_order": {"agree": 6, "disagree": 0}, "mean_difference": 0.0725, "mean_absolute_difference_as_percent_of_the_mean_size": 4.0, "mean_absolute_difference_in_changes_between_members_as_percent_of_their_mean_size": 12.0}, "CCSD(T) against ωB97M-V": {"on_each_member's_sign": {"agree": 4, "disagree": 0}, "on_each_pair's_order": {"agree": 6, "disagree": 0}, "mean_difference": 0.03, "mean_absolute_difference_as_percent_of_the_mean_size": 5.2, "mean_absolute_difference_in_changes_between_members_as_percent_of_their_mean_size": 17.2}}}]}